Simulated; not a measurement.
{"formula": "Mg4In4Sn5", "space_group": "I4/m", "property": "Bader charges", "method": {"name": "r²SCAN, with Bader's analysis of the density", "program": "our DFT code", "known_error": "In our tests on over 100 crystals, our DFT code's and VASP's mean charges of an element differed by 0.01 e in the median, and by about 0.3 e at most, in perchlorates, where our DFT code's match a calculation with all the electrons."}, "notes": ["Sites are numbered by element in the order of the structure's list, and are given only where an element's atoms differ by 0.05 e or more.", "A Bader charge is not an oxidation state: in a salt it's usually smaller, and in an alloy it also counts how the atoms share the space.", "Our own script averages the atoms' charges, and gives any maximum of the density on a bond between two like atoms of a non-metal or metalloid to those atoms.", "Electrons between the atoms, as in an electride, count as an atom's unless the density has a maximum there.", "The values leave out spin–orbit coupling.", "The remaining notes are on the crystal's structure and ground state.", "r²SCAN puts grey tin, the reference for Sn, about 0.1 eV per atom too far below white tin, the metal (against the real difference in Mehl et al., arXiv:2010.07168). So a metal's formation energy can be about 0.1 eV too high for each Sn atom, as our fit to measured intermetallics also finds, with a wide scatter. That changes its energy above the hull only where elemental Sn is a competing phase."], "values": {"mean_charges_e": {"Mg": 1.43, "In": -0.39, "Sn": -0.83}, "charges_of_unlike_sites_e": {"Sn1": -0.52, "Sn2": -0.91}, "mean_basin_volumes_Å3": {"Mg": 8.6, "In": 28.9, "Sn": 34.1}}, "structure": {"cell": {"a": 11.868, "c": 4.547}, "sites": [["Mg", "8h", 0.1453, 0.2264, 0], ["In", "8h", 0.0862, 0.6123, 0], ["Sn", "2a", 0, 0, 0], ["Sn", "8h", 0.2988, 0.4479, 0]], "relaxed_in": "r²SCAN", "starting_structure": "a calculated one from the Alexandria database"}, "ground_state": {"method": "r²SCAN", "program": "our DFT code", "energy_above_hull_meV_per_atom": 120, "magnetic_order": "none"}, "run_times": {"this_property": ["Our DFT code, r²SCAN single point with Bader charges (13 atoms, 324 k-points): 11 s on 16 vCPUs (AMD EPYC)."]}}